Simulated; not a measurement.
{"subject": "A step of wet etching: the Ge–Si bond of Ge(SiH₃)(OH)₂–SiH₃, attacked in water by OH⁻, with 2 further water molecules", "context": "The cluster is a free molecule that stands for one site of SiGe, with no lattice to hold it. The etchant is met in TMAH, KOH and ammonia baths. Clusters and etchants are crossed systematically, so this needn't be a workable etch, and one step's rate isn't a film's etch rate.", "cluster_smiles": "[OH][Ge:1]([OH])([SiH3])[SiH3:2]", "etchant_smiles": "[OH-:3]", "numbered_atoms": "1 is the centre, 2 leaves it, and 3 or an atom like it attacks. Protons on N, O, S and halogens are free to move, so the names are of the starting forms.", "total_charge": -1, "method": {"search": "A learned potential (OrbMol-v2), with a correction for the solvent that we fitted to DFT, searched at random for the complexes, intermediates and saddles, with protons passing directly or by way of the other molecules. It kept only paths on which the named etchant breaks the named bond, though a water may bind the centre too, and which leave the cluster's other bonds whole. So an attack by another of the molecules, on another bond or on a capping group may be faster. Most of that search ran on a quicker network that we taught to copy the potential, which then refined the lowest. All structures are closed shells, so no path by way of radicals, or of the solid's own electrons and holes, was searched.", "structures_and_vibrations": "B3LYP-D4 in PySCF, in a C-PCM continuum of water with SMD's radii (but at least 2 Å for metals), then converged the lowest candidates, followed each saddle downhill to both its ends by relaxations in short steps, and gave the vibrations, by differences of its forces. Its basis is def2-SVP on H to F, and def2-TZVP on heavier atoms without the main groups' f functions, with diffuse functions on N, chalcogens and halogens. Every structure, vibration and energy here is from DFT or beyond. ", "energies": "Final energies are single points by PySCF, in the def2-TZVPD basis with density fitting, in SMD's continuum of water at 25 °C, with SMD18's radii for Br and I and at least 2 Å for each metal. Elements past Kr have def2's scalar-relativistic core potentials, and there is no other relativity, no spin–orbit coupling and no counterpoise correction. The second continuum is C-PCM, with 1.2 times the van der Waals radii (1.32 Å for H, and at least 2.4 Å for metals) and no surface tensions. The values in a vacuum are on the same structures. There most ions with two or more negative charges don't bind their last electrons, which only the basis holds in. CCSD(T) is a composite estimate of its basis limit in a vacuum, with ωB97M-V's solvation energy added: Hartree–Fock in quadruple zeta, MP2's correlation extrapolated from triple and quadruple zeta (both by PySCF), and Psi4's DLPNO-CCSD(T) less its local MP2 in triple zeta, with its normal cut-offs, but for a tight one on pairs and looser ones on triples. The bases are jun-cc-pV(n+d)Z for H, B to F and Al to Cl, cc-pwCVnZ for the d block, and aug-cc-pwCVnZ less its highest diffuse shell for the heavier p block, with core potentials from Cu on. The d block's outer cores and the heavier p block's d shells are correlated, and other cores are frozen. On 14 small reactions of ours, the local approximation was 0.014 eV (0.6% of their mean size) from canonical CCSD(T) on average, and at most 0.04 eV (3%), and bound every complex a little too weakly.", "charges_and_bond_orders": "Charges, Wiberg's bond orders (both in intrinsic atomic orbitals) and frontier levels are ωB97M-V's in SMD. Atoms are numbered by their lines in that point's own structure, and angles are in degrees.", "free_energies": "A free energy adds to each method's energy the zero-point and thermal terms of a rigid rotor and harmonic oscillator, with Grimme's free-rotor entropy for soft modes, at 1 mol/L. Each state is the lowest arrangement that was found for it, with no symmetry number or entropy of conformers, so values are for one bond. Changes of conformer and of hydrogen bonds, the moves of protons away from an intermediate's centre or within the reactants' and products' complexes, and a metal's uptake of water are all taken to be fast.", "barriers_and_rates": "The barrier is the largest rise in free energy along the path, from the separate reactants, their complex, or any intermediate that is reached before that rise's top. B3LYP-D4, with estimated thermal terms, judges which minima off the path are so reached. But where such a minimum seemed deep enough to raise the barrier, and its way in lay within about 30 kJ/mol of that top, ωB97M-V at 25 °C settles it for all methods. Every method's barrier is along the path that is lowest by ωB97M-V, which needn't be its own lowest. Rates are Eyring's, with no tunnelling or recrossing. The continuum is that of pure water at 25 °C at every temperature, which is a rough stand-in for a hot or concentrated bath, and its own entropy is counted in the energy. Bringing molecules together costs a gas's entropy here, so a barrier from the separate reactants probably grows too fast with temperature, by roughly 15 kJ/mol in 100 K, and these rates give no reliable activation energy."}, "known_errors": "These calculations missed their check against measurements, in every method. On 31 measured rates of molecules in water, ωB97M-V's barriers are 13 kJ/mol (17%) off on average, which is over a hundredfold in rate. It orders 49 of 53 clearly different pairs of molecules' rates rightly, but its differences are about as far off as the measured ones are large. Against 19 etch rates of Si, Ge and their compounds, each taken as one site's barrier, it's 27 kJ/mol (30%) off, and orders only 16 of 21 clear pairs rightly, so it doesn't predict selectivities. Its 22 activation energies are 30 kJ/mol (51%) too low on average. No molecule tested an oxidation, fluoride's attack on Si, or any bond of Si or Ge but Si–O, and nothing tested HfO₂, ZrO₂, a low-k film or any III–V compound but AlN. For bonds of Ge, ωB97M-V rightly makes SiGe slower than Si in TMAH, but with a barrier 40 kJ/mol (46%) too high. That of Ge in H₂O₂ is 57 (83%) too high, which wrongly makes it slower than Si there, though it really etches far faster. Water's own path also runs in such a bath, so a barrier above water's doesn't mean that this etchant slows the step. In our own tests, three new searches in place of the one, with an earlier and less thorough way of following them up, moved 102 barriers by 4 kJ/mol (6%) on average, 13 of them by over 10, and by at most 26. Converging and vibrating the structures again in a triple-zeta basis on every atom moved 21 smaller cases' barriers by 1.2 kJ/mol (1.4%) on average, and by at most 4. The forces leave out the grid's response. Adding it, on a finer grid, moved 34 structures' free energies by 0.3 kJ/mol on average (0.4% of a typical barrier), and by at most 3.", "separate_reactants": {"about": "The zero of every level is the cluster alone at 1 mol/L, and the etchant together with its waters at 1 mol/L, each in the continuum.", "cluster": {"centre": "Ge2", "centre's_charge": 0.85, "centre's_neighbours": [{"atoms": "Ge2–Si5", "group": "SiH₃, which leaves", "length_ang": 2.409, "bond_order": 0.93, "charge": 0.41}, {"atoms": "Ge2–O1", "group": "OH", "length_ang": 1.83, "bond_order": 0.74, "charge": -0.89, "hydrogen_bonds_accepted": 0, "angle_from_the_leaving_atom": 109}, {"atoms": "Ge2–O3", "group": "OH", "length_ang": 1.83, "bond_order": 0.74, "charge": -0.89, "hydrogen_bonds_accepted": 0, "angle_from_the_leaving_atom": 110}, {"atoms": "Ge2–Si4", "group": "SiH₃", "length_ang": 2.398, "bond_order": 0.96, "charge": 0.44, "angle_from_the_leaving_atom": 123}], "highest_filled_eV": -9.511, "lowest_empty_eV": 0.824}, "etchant_with_its_waters": {"molecules": "OH⁻ + 2 H₂O", "highest_filled_eV": -9.597}}, "mechanism": "associative: the centre takes a new group, and the bond breaks afterwards", "lowest_path_found": [{"point": "the reactants' complex", "molecules": "GeSi₂H₇O₂⁻ + 3 H₂O", "free_energy_at_25_C_kJ_per_mol": {"ωB97M-V": 6.5, "PBE0-D3(BJ)": 2.2, "r²SCAN-D4": -2.1, "LC-ωPBE-D3(BJ)": 8.6, "ωB97M-V in C-PCM": -1.3}, "energy_without_thermal_terms_by_ωB97M-V_kJ_per_mol": -55.5, "centre": "Ge2", "centre's_charge": 0.84, "centre's_neighbours": [{"atoms": "Ge2–Si5", "group": "SiH₃, which leaves", "length_ang": 2.408, "bond_order": 0.93, "charge": 0.38}, {"atoms": "Ge2–O1", "group": "OH", "length_ang": 1.869, "bond_order": 0.66, "charge": -0.87, "hydrogen_bonds_accepted": 1, "angle_from_the_leaving_atom": 101}, {"atoms": "Ge2–O3", "group": "O", "length_ang": 1.756, "bond_order": 0.96, "charge": -1.02, "hydrogen_bonds_accepted": 2, "angle_from_the_leaving_atom": 112}, {"atoms": "Ge2–Si4", "group": "SiH₃", "length_ang": 2.413, "bond_order": 0.93, "charge": 0.37, "angle_from_the_leaving_atom": 117}]}, {"point": "saddle 1", "what": "Between the two ends of its descents, Ge2–O6 forms and H18 moves from O6 to O7.", "unstable_mode_per_cm": "836i", "that_mode_mostly_changes": ["O7–H18", "O6–H18"], "free_energy_at_25_C_kJ_per_mol": {"ωB97M-V": 17.4, "PBE0-D3(BJ)": 16.8, "r²SCAN-D4": 8.9, "LC-ωPBE-D3(BJ)": 19.8, "ωB97M-V in C-PCM": 7.8}, "energy_without_thermal_terms_by_ωB97M-V_kJ_per_mol": -31.9, "centre": "Ge2", "centre's_charge": 0.87, "centre's_neighbours": [{"atoms": "Ge2–Si5", "group": "SiH₃, which leaves", "length_ang": 2.396, "bond_order": 0.94, "charge": 0.41}, {"atoms": "Ge2–O1", "group": "OH", "length_ang": 1.817, "bond_order": 0.75, "charge": -0.94, "hydrogen_bonds_accepted": 0, "angle_from_the_leaving_atom": 112}, {"atoms": "Ge2–O3", "group": "OH", "length_ang": 1.844, "bond_order": 0.71, "charge": -0.9, "hydrogen_bonds_accepted": 0, "angle_from_the_leaving_atom": 103}, {"atoms": "Ge2–Si4", "group": "SiH₃", "length_ang": 2.402, "bond_order": 0.93, "charge": 0.39, "angle_from_the_leaving_atom": 121}, {"atoms": "Ge2–O6", "group": "OH₂", "length_ang": 2.968, "bond_order": 0.06, "charge": -0.86, "hydrogen_bonds_accepted": 1, "angle_from_the_leaving_atom": 73}], "other_changing_bonds": [{"atoms": "O6–H18", "length_ang": 1.199, "bond_order": 0.45}, {"atoms": "O7–H18", "length_ang": 1.228, "bond_order": 0.42}], "other_imaginary_modes_counted_as_real_per_cm": ["6i"]}, {"point": "intermediate 1", "what": "an adduct", "molecules": "GeSi₂H₉O₃⁻ + 2 H₂O", "free_energy_at_25_C_kJ_per_mol": {"ωB97M-V": 13.7, "PBE0-D3(BJ)": 19.9, "r²SCAN-D4": 12.3, "LC-ωPBE-D3(BJ)": 23.3, "ωB97M-V in C-PCM": 4.2}, "energy_without_thermal_terms_by_ωB97M-V_kJ_per_mol": -54.1, "centre": "Ge2", "centre's_charge": 0.88, "centre's_neighbours": [{"atoms": "Ge2–Si5", "group": "SiH₃, which leaves", "length_ang": 2.403, "bond_order": 0.93, "charge": 0.38}, {"atoms": "Ge2–O1", "group": "OH", "length_ang": 1.997, "bond_order": 0.5, "charge": -0.98, "hydrogen_bonds_accepted": 0, "angle_from_the_leaving_atom": 95}, {"atoms": "Ge2–O3", "group": "OH", "length_ang": 1.866, "bond_order": 0.65, "charge": -0.86, "hydrogen_bonds_accepted": 1, "angle_from_the_leaving_atom": 116}, {"atoms": "Ge2–Si4", "group": "SiH₃", "length_ang": 2.4, "bond_order": 0.93, "charge": 0.38, "angle_from_the_leaving_atom": 126}, {"atoms": "Ge2–O8", "group": "OH", "length_ang": 2.02, "bond_order": 0.46, "charge": -0.91, "hydrogen_bonds_accepted": 1, "angle_from_the_leaving_atom": 91}]}, {"point": "saddle 2", "what": "Between the two ends of its descents, Ge2–Si5 breaks.", "unstable_mode_per_cm": "30i", "that_mode_mostly_changes": ["Ge2–Si5"], "free_energy_at_25_C_kJ_per_mol": {"ωB97M-V": 56.6, "PBE0-D3(BJ)": 59.7, "r²SCAN-D4": 58.3, "LC-ωPBE-D3(BJ)": 72.8, "ωB97M-V in C-PCM": 42.0}, "energy_without_thermal_terms_by_ωB97M-V_kJ_per_mol": -6.0, "centre": "Ge2", "centre's_charge": 1.28, "centre's_neighbours": [{"atoms": "Ge2–Si5", "group": "SiH₃, which leaves", "length_ang": 3.462, "bond_order": 0.14, "charge": -0.29}, {"atoms": "Ge2–O1", "group": "OH", "length_ang": 1.806, "bond_order": 0.75, "charge": -0.91, "hydrogen_bonds_accepted": 0, "angle_from_the_leaving_atom": 172}, {"atoms": "Ge2–O3", "group": "OH", "length_ang": 1.83, "bond_order": 0.68, "charge": -0.86, "hydrogen_bonds_accepted": 1, "angle_from_the_leaving_atom": 75}, {"atoms": "Ge2–Si4", "group": "SiH₃", "length_ang": 2.384, "bond_order": 0.91, "charge": 0.38, "angle_from_the_leaving_atom": 74}, {"atoms": "Ge2–O6", "group": "OH", "length_ang": 1.808, "bond_order": 0.74, "charge": -0.88, "hydrogen_bonds_accepted": 0, "angle_from_the_leaving_atom": 79}]}, {"point": "intermediate 2", "what": "an intermediate with the bond broken and a new group on the centre", "molecules": "GeSiH₆O₃ + SiH₃⁻ + 2 H₂O", "free_energy_at_25_C_kJ_per_mol": {"ωB97M-V": 52.2, "PBE0-D3(BJ)": 54.6, "r²SCAN-D4": 51.1, "LC-ωPBE-D3(BJ)": 68.2, "ωB97M-V in C-PCM": 37.6}, "energy_without_thermal_terms_by_ωB97M-V_kJ_per_mol": -3.7, "centre": "Ge2", "centre's_charge": 1.33, "centre's_neighbours": [{"atoms": "Ge2–Si5", "group": "SiH₃, which leaves", "length_ang": 4.107, "bond_order": 0, "charge": -0.29}, {"atoms": "Ge2–O1", "group": "OH", "length_ang": 1.789, "bond_order": 0.79, "charge": -0.9, "hydrogen_bonds_accepted": 0, "angle_from_the_leaving_atom": 150}, {"atoms": "Ge2–O3", "group": "OH", "length_ang": 1.81, "bond_order": 0.72, "charge": -0.87, "hydrogen_bonds_accepted": 1, "angle_from_the_leaving_atom": 52}, {"atoms": "Ge2–Si4", "group": "SiH₃", "length_ang": 2.394, "bond_order": 0.9, "charge": 0.38, "angle_from_the_leaving_atom": 68}, {"atoms": "Ge2–O6", "group": "OH", "length_ang": 1.807, "bond_order": 0.74, "charge": -0.89, "hydrogen_bonds_accepted": 0, "angle_from_the_leaving_atom": 106}], "imaginary_modes_counted_as_real_per_cm": ["12i"]}, {"point": "saddle 3", "what": "Between the two ends of its descents, H17 moves from O6 to Si5.", "unstable_mode_per_cm": "1183i", "that_mode_mostly_changes": ["O6–H17", "Si5–H17"], "free_energy_at_25_C_kJ_per_mol": {"ωB97M-V": 64.2, "PBE0-D3(BJ)": 61.4, "r²SCAN-D4": 50.7, "LC-ωPBE-D3(BJ)": 74.8, "ωB97M-V in C-PCM": 49.5}, "energy_without_thermal_terms_by_ωB97M-V_kJ_per_mol": 19.9, "centre": "Ge2", "centre's_charge": 1.3, "centre's_neighbours": [{"atoms": "Ge2–Si5", "group": "SiH₃, which leaves", "length_ang": 4.105, "bond_order": 0, "charge": -0.01}, {"atoms": "Ge2–O1", "group": "OH", "length_ang": 1.825, "bond_order": 0.7, "charge": -0.9, "hydrogen_bonds_accepted": 0, "angle_from_the_leaving_atom": 122}, {"atoms": "Ge2–O3", "group": "OH", "length_ang": 1.808, "bond_order": 0.76, "charge": -0.91, "hydrogen_bonds_accepted": 0, "angle_from_the_leaving_atom": 128}, {"atoms": "Ge2–Si4", "group": "SiH₃", "length_ang": 2.393, "bond_order": 0.91, "charge": 0.38, "angle_from_the_leaving_atom": 72}, {"atoms": "Ge2–O6", "group": "OH", "length_ang": 1.765, "bond_order": 0.86, "charge": -0.94, "hydrogen_bonds_accepted": 1, "angle_from_the_leaving_atom": 44}], "other_changing_bonds": [{"atoms": "Si5–H17", "length_ang": 1.841, "bond_order": 0.55}, {"atoms": "O6–H17", "length_ang": 1.241, "bond_order": 0.39}]}, {"point": "the products' complex", "molecules": "GeSiH₅O₃⁻ + SiH₄ + 2 H₂O", "free_energy_at_25_C_kJ_per_mol": {"ωB97M-V": -30.6, "PBE0-D3(BJ)": -15.0, "r²SCAN-D4": -29.0, "LC-ωPBE-D3(BJ)": -23.0, "ωB97M-V in C-PCM": -32.2}, "energy_without_thermal_terms_by_ωB97M-V_kJ_per_mol": -78.1, "centre": "Ge2", "centre's_charge": 1.29, "centre's_neighbours": [{"atoms": "Ge2–Si5", "group": "SiH₄, which leaves", "length_ang": 4.218, "bond_order": 0, "charge": 0.57}, {"atoms": "Ge2–O1", "group": "OH", "length_ang": 1.834, "bond_order": 0.68, "charge": -0.91, "hydrogen_bonds_accepted": 0}, {"atoms": "Ge2–O3", "group": "O", "length_ang": 1.732, "bond_order": 1.0, "charge": -1.03, "hydrogen_bonds_accepted": 2}, {"atoms": "Ge2–Si4", "group": "SiH₃", "length_ang": 2.399, "bond_order": 0.9, "charge": 0.36}, {"atoms": "Ge2–O6", "group": "OH", "length_ang": 1.832, "bond_order": 0.69, "charge": -0.9, "hydrogen_bonds_accepted": 0}]}], "barrier": {"at_25_C_kJ_per_mol": {"ωB97M-V": 64.2, "PBE0-D3(BJ)": 61.4, "r²SCAN-D4": 60.4, "LC-ωPBE-D3(BJ)": 74.8, "ωB97M-V in C-PCM": 50.7}, "range_over_the_methods_kJ_per_mol": 24.1, "that_range_as_percent_of_ωB97M-V's_barrier": 38, "by_ωB97M-V_it_runs": "from the separate reactants to saddle 3", "its_parts_by_ωB97M-V_kJ_per_mol": {"energy_in_a_vacuum": -85.9, "the_continuum": 105.7, "zero_point_energy": -3.2, "thermal_enthalpy": -0.4, "minus_T_times_entropy": 48.0}, "the_same_rise_by_the_structures'_B3LYP-D4_kJ_per_mol": 71.4}, "rates": [{"celsius": 25, "barrier_by_ωB97M-V_kJ_per_mol": 64.2, "log10_of_the_rate_per_second_with_1_mol_per_L_of_etchant": {"ωB97M-V": 1.5, "PBE0-D3(BJ)": 2.0, "r²SCAN-D4": 2.2, "LC-ωPBE-D3(BJ)": -0.3, "ωB97M-V in C-PCM": 3.9}, "log10_of_the_dilute_rate_constant_from_the_separate_reactants_by_ωB97M-V_L_per_mol_s": 1.5}, {"celsius": 80, "barrier_by_ωB97M-V_kJ_per_mol": 73.4, "log10_of_the_rate_per_second_with_1_mol_per_L_of_etchant": {"ωB97M-V": 2.0, "PBE0-D3(BJ)": 2.4, "r²SCAN-D4": 2.8, "LC-ωPBE-D3(BJ)": 0.5, "ωB97M-V in C-PCM": 4.2}}], "another_path": {"mechanism": "associative: the centre takes a new group, and the bond breaks afterwards", "points": ["the reactants' complex", "saddle 1", "intermediate 1", {"point": "saddle 4", "what": "Between the two ends of its descents, Ge2–Si5 breaks and H17 moves from O6 to Si5.", "unstable_mode_per_cm": "1171i", "that_mode_mostly_changes": ["O6–H17", "Si5–H17"], "free_energy_at_25_C_kJ_per_mol": {"ωB97M-V": 66.0, "PBE0-D3(BJ)": 64.5, "r²SCAN-D4": 54.2, "LC-ωPBE-D3(BJ)": 76.6, "ωB97M-V in C-PCM": 54.9}, "energy_without_thermal_terms_by_ωB97M-V_kJ_per_mol": 23.1, "centre": "Ge2", "centre's_charge": 1.31, "centre's_neighbours": [{"atoms": "Ge2–Si5", "group": "SiH₃, which leaves", "length_ang": 4.048, "bond_order": 0, "charge": -0.03}, {"atoms": "Ge2–O1", "group": "OH", "length_ang": 1.82, "bond_order": 0.71, "charge": -0.9, "hydrogen_bonds_accepted": 0, "angle_from_the_leaving_atom": 112}, {"atoms": "Ge2–O3", "group": "OH", "length_ang": 1.818, "bond_order": 0.73, "charge": -0.85, "hydrogen_bonds_accepted": 1, "angle_from_the_leaving_atom": 144}, {"atoms": "Ge2–Si4", "group": "SiH₃", "length_ang": 2.392, "bond_order": 0.91, "charge": 0.38, "angle_from_the_leaving_atom": 73}, {"atoms": "Ge2–O6", "group": "OH", "length_ang": 1.769, "bond_order": 0.84, "charge": -0.95, "hydrogen_bonds_accepted": 1, "angle_from_the_leaving_atom": 46}], "other_changing_bonds": [{"atoms": "Si5–H17", "length_ang": 1.854, "bond_order": 0.54}, {"atoms": "O6–H17", "length_ang": 1.234, "bond_order": 0.4}]}, "the products' complex"], "barrier_at_25_C_kJ_per_mol": {"ωB97M-V": 66.0, "PBE0-D3(BJ)": 64.5, "r²SCAN-D4": 56.3, "LC-ωPBE-D3(BJ)": 76.6, "ωB97M-V in C-PCM": 56.2}}, "net_reaction": {"about": "That bond's reaction with the neutral reagent, between separate molecules in the continuum with no explicit water, each at 1 mol/L but for water, which is pure. Against eight measured equilibria, ωB97M-V's net reactions are 28 kJ/mol (109%) too favourable for the four in which HF replaces a borate's OH, and 6 (47%) off on average for the rest.", "smiles": "O + [OH][Ge]([OH])([SiH3])[SiH3] >> [OH][Ge]([OH])([OH])[SiH3] + [SiH4]", "free_energy_at_25_C_kJ_per_mol": {"ωB97M-V": -41.9, "PBE0-D3(BJ)": -27.2, "r²SCAN-D4": -40.2, "LC-ωPBE-D3(BJ)": -33.3, "CCSD(T)": -37.3, "ωB97M-V in C-PCM": -43.0}, "energy_without_thermal_terms_by_ωB97M-V_kJ_per_mol": -25.1}, "starts_in_the_search": 8580, "series": ["Ge–SiH₃, with OH or SiH₃ on the centre, in which what changes is the number of SiH₃ groups on the centre", "Ge(SiH₃)–SiH₃, with H or OH on the centre, in which what changes is the number of OH groups on the centre", "Ge(SiH₃)–SiH₃, with OH or F on the centre, in which what changes is the number of F groups on the centre", "M(OH)₂ with two M′H₃ groups, one of which leaves, in which what changes is the elements M and M′", "Ge(SiH₃)(OH)₂–SiH₃ with each etchant"], "structures_ang": {"the separate cluster": ["O -0.869 -1.745 0.795", "Ge -0.064 -0.153 0.389", "O 0.074 0.758 1.970", "Si 2.197 -0.765 -0.128", "Si -1.464 1.079 -1.136", "H -1.830 -1.659 0.901", "H -0.764 1.171 2.234", "H 2.761 -1.532 1.010", "H 2.994 0.466 -0.354", "H 2.204 -1.599 -1.355", "H -0.835 2.392 -1.423", "H -1.609 0.303 -2.392", "H -2.795 1.282 -0.510"], "the reactants' complex": ["O 0.679 -1.486 -1.154", "Ge -0.434 -0.204 -0.373", "O 0.151 0.121 1.251", "Si -2.641 -1.177 -0.326", "Si -0.080 1.656 -1.861", "O 2.524 1.147 1.315", "O 3.275 -0.491 -0.832", "O -1.356 -0.780 3.179", "H 0.590 -2.348 -0.717", "H 1.570 0.777 1.301", "H -3.154 -1.361 -1.710", "H -2.604 -2.504 0.344", "H -3.580 -0.291 0.411", "H -0.323 1.262 -3.274", "H -1.019 2.756 -1.512", "H 1.310 2.165 -1.736", "H 2.438 2.077 1.057", "H 3.095 0.129 -0.088", "H 2.397 -0.906 -0.993", "H -2.060 -0.125 3.288", "H -0.777 -0.416 2.428"], "saddle 1": ["O -0.699 0.697 2.107", "Ge 0.800 0.021 1.333", "O 2.014 0.268 2.699", "Si 1.457 1.386 -0.531", "Si 0.697 -2.365 1.146", "O -0.974 -0.610 -0.962", "O -2.623 0.660 0.281", "O -0.853 0.314 -3.458", "H -1.460 0.744 1.450", "H 2.245 1.203 2.816", "H 2.033 0.548 -1.612", "H 2.497 2.356 -0.088", "H 0.296 2.151 -1.049", "H 1.260 -2.802 -0.157", "H -0.710 -2.824 1.256", "H 1.488 -3.003 2.235", "H -0.710 1.268 -3.372", "H -1.818 0.015 -0.385", "H -2.738 1.511 -0.167", "H -0.891 -0.023 -2.513", "H -1.311 -1.514 -1.029"], "intermediate 1": ["O 1.488 0.642 2.048", "Ge 0.749 0.203 0.245", "O -0.184 1.819 0.256", "Si -0.283 -1.705 1.269", "Si 2.877 0.241 -0.871", "O -2.773 -0.666 -1.526", "O -2.899 1.275 0.499", "O -0.180 -0.199 -1.503", "H 2.186 1.312 1.994", "H 0.073 2.290 1.065", "H -1.121 -2.504 0.335", "H -1.144 -1.269 2.401", "H 0.763 -2.607 1.823", "H 3.347 -1.153 -1.103", "H 2.770 0.908 -2.198", "H 3.925 0.946 -0.081", "H -2.888 -1.576 -1.216", "H -1.944 1.514 0.442", "H -2.988 0.564 -0.175", "H -0.003 0.487 -2.165", "H -1.774 -0.521 -1.539"], "saddle 2": ["O -1.835 -1.773 -0.482", "Ge -0.267 -0.898 -0.672", "O -0.854 0.695 -1.356", "Si 0.966 -0.713 1.360", "Si 2.623 0.831 -1.475", "O 0.387 -1.933 -2.003", "O -2.206 1.873 0.738", "O -2.995 -0.561 1.742", "H -2.309 -1.438 0.316", "H -0.028 1.193 -1.535", "H 0.986 0.715 1.750", "H 0.302 -1.508 2.430", "H 2.337 -1.231 1.147", "H 2.970 1.892 -2.515", "H 3.512 -0.278 -2.036", "H 3.572 1.304 -0.381", "H 1.263 -1.605 -2.267", "H -1.542 2.323 1.282", "H -1.704 1.536 -0.045", "H -2.708 0.349 1.476", "H -2.469 -0.771 2.528"], "intermediate 2": ["O -2.099 -1.784 -0.095", "Ge -0.438 -1.332 -0.581", "O -0.610 0.267 -1.410", "Si 1.203 -1.307 1.163", "Si 2.440 1.529 -1.210", "O -0.189 -2.592 -1.852", "O -2.097 1.990 0.127", "O -2.899 0.009 1.829", "H -2.423 -1.197 0.635", "H 0.303 0.717 -1.411", "H 1.020 -0.065 1.947", "H 0.977 -2.495 2.025", "H 2.553 -1.364 0.559", "H 2.832 2.830 -1.909", "H 3.613 0.688 -1.711", "H 3.029 1.868 0.157", "H 0.715 -2.580 -2.204", "H -1.474 2.636 0.495", "H -1.545 1.411 -0.459", "H -2.604 0.800 1.310", "H -2.306 -0.028 2.594"], "saddle 3": ["O -1.832 -0.598 -1.566", "Ge -0.129 -0.350 -0.961", "O 0.635 -1.988 -0.919", "Si 1.189 1.040 -2.395", "Si 0.990 2.985 1.156", "O -0.381 0.267 0.673", "O -1.150 -1.448 2.537", "O -0.669 -3.594 0.928", "H -1.844 -0.991 -2.454", "H 0.169 -2.595 -0.291", "H 2.582 1.077 -1.890", "H 0.610 2.405 -2.390", "H 1.165 0.487 -3.772", "H 0.305 4.206 0.583", "H 2.384 3.152 0.593", "H 1.204 3.420 2.589", "H 0.173 1.359 0.876", "H -2.085 -1.275 2.720", "H -0.883 -0.761 1.855", "H -1.506 -3.927 0.572", "H -0.925 -2.869 1.556"], "the products' complex": ["O -1.535 -0.485 3.001", "Ge -0.650 -0.107 1.441", "O -1.892 0.137 0.257", "Si 0.968 1.628 1.794", "Si 1.898 -0.724 -1.864", "O 0.297 -1.629 1.065", "O -2.169 -1.872 -1.424", "O -1.473 2.235 -1.271", "H -0.924 -0.642 3.739", "H -0.211 -2.209 0.474", "H 0.270 2.843 2.284", "H 1.663 1.933 0.521", "H 1.959 1.187 2.808", "H 2.836 -0.586 -0.724", "H 0.748 0.192 -1.687", "H 2.610 -0.370 -3.119", "H -2.044 -1.098 -0.788", "H -1.476 -1.758 -2.090", "H 1.418 -2.124 -1.961", "H -0.670 2.024 -1.770", "H -1.623 1.426 -0.686"], "saddle 4": ["O -2.582 0.982 -1.544", "Ge -1.317 0.592 -0.295", "O -2.323 0.631 1.218", "Si 0.384 2.261 -0.096", "Si 2.021 -0.957 -1.982", "O -0.726 -1.051 -0.577", "O -0.608 -0.189 3.314", "O 0.289 -2.250 1.628", "H -2.241 0.863 -2.445", "H -3.041 -0.024 1.197", "H 1.387 1.801 0.893", "H -0.226 3.539 0.345", "H 1.015 2.428 -1.427", "H 2.734 -2.270 -2.226", "H 2.090 -0.335 -3.361", "H 3.101 -0.176 -1.266", "H 0.361 -1.020 -1.159", "H -1.256 0.178 2.676", "H -0.216 -0.939 2.812", "H 1.247 -2.241 1.481", "H -0.093 -1.824 0.811"]}, "run_times": ["search by a learned potential (OrbMol-v2) plus a model of solvation, 4 runs (8 to 21 atoms): 35 to 1,170 s each on 16 vCPUs (AMD EPYC, Intel Xeon).", "convergence of saddles, with the descents to their ends, by B3LYP-D4 in C-PCM water, in PySCF, 4 runs (21 atoms): 466 to 642 s each on 8 vCPUs (AMD EPYC, Intel Xeon).", "relaxation of the lowest candidates by B3LYP-D4 in C-PCM water, in PySCF, 5 runs (21 atoms): 36 to 328 s each on 8 vCPUs (AMD EPYC, Intel Xeon).", "vibrations by B3LYP-D4 in C-PCM water, in PySCF, 9 runs (13 to 21 atoms): 110 to 669 s each on 16 vCPUs (AMD EPYC, Intel Xeon).", "relaxation of the lowest candidates by B3LYP-D4 in C-PCM water, in PySCF, 5 runs (3 to 13 atoms): 15 to 128 s each on 4 vCPUs (AMD EPYC).", "vibrations by B3LYP-D4 in C-PCM water, in PySCF, 4 runs (3 to 11 atoms): 7 to 236 s each on 4 vCPUs (AMD EPYC).", "search by a learned potential (OrbMol-v2) plus a model of solvation, 2 runs (3 to 5 atoms): 10 to 16 s each on 4 vCPUs (AMD EPYC).", "def2-TZVPD single points in PySCF, in four functionals in SMD water, and in ωB97M-V also in C-PCM and a vacuum, 13 runs (3 to 21 atoms): 18 to 554 s each on 4 vCPUs (AMD EPYC, Intel Xeon)."]}